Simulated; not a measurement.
{"formula": "Fe2IrPt", "space_group": "Cmmm", "property": "relaxed structure and formation energy", "method": {"name": "r²SCAN", "program": "dft", "known_error": "On magnetic metals in our tests, it missed measured formation enthalpies by 0.08 eV per atom and volumes by 2% on average. Its competing phases and elements may have used any of our builds. Put on one zero, their energies agreed within 0.13 meV per atom in nine of ten, but about one magnetic run in fifty ended in another state."}, "notes": ["A learned potential took the relaxation's first steps, and DFT finished it. No distortion of lower symmetry was looked for, except any that an order of spins or orbitals brings, so the crystal may be unstable against one.", "The values with spin–orbit coupling rest on a further run, with no atom moved and the spins started along c. All the others leave it out.", "The hull is built from a list of measured and predicted phases of these elements, in the same method. Most of those were relaxed by a learned potential and then loosely by DFT, which in a few left the potential's cell as it was.", "In our tests the cohesive energies of 22 transition metals missed by 0.4 eV per atom on average, and a compound carries its elements' errors in proportion.", "The states at the Fermi level are averaged over about 0.1 eV.", "The formation energy is relative to ferromagnetic bcc Fe, fcc Ir and fcc Pt.", "Our list of phases has no other structure of this formula, so none was compared.", "r²SCAN puts the magnetic metals Cr, Fe and Co too low in energy beside many of their compounds, so one that has been made can seem unstable, most of all where that element is among its competing phases. In our tests, the formation energies of CoSb, Co₂P, Zr₂Co, HfCo₂, FeGe, FeSi and Cr₃Si lay about 0.1 to 0.2 eV per atom above measured ones, but those of Pt's alloys with Cr or Fe (CrPt₃, FePt, FePt₃ and Fe₃Pt) lay about as far below.", "r²SCAN can give a metal moments that are too large, or that the real one lacks, and can choose the wrong order."], "structure": {"cell": {"a": 5.576, "b": 7.002, "c": 2.789}, "sites": [["Fe", "4e", 0.25, 0.25, 0], ["Ir", "2c", 0.5, 0, 0.5], ["Pt", "2d", 0, 0, 0.5]], "relaxed_in": "r²SCAN", "before_relaxation": {"source": "a calculated one from the Alexandria database", "space_group": "Cmmm", "cell": {"a": 5.46, "b": 7.388, "c": 2.707}, "sites": [["Fe", "4e", 0.25, 0.25, 0], ["Ir", "2c", 0.5, 0, 0.5], ["Pt", "2d", 0, 0, 0.5]]}}, "values": {"formation_energy_eV_per_atom": -0.258, "energy_above_hull_meV_per_atom": 13, "cohesive_energy_eV_per_atom": 5.79, "band_gap_eV": 0.0, "states_at_fermi_level_per_eV_per_atom": 0.48, "unenhanced_sommerfeld_coefficient_mJ_per_K2_per_mol_of_atoms": 1.14, "density_g_per_cm3": 15.22, "volume_Å3_per_atom": 13.61, "magnetic_order": "antiferromagnetic", "kind_of_order_is_decided_in_this_method": true, "net_moment_μB_per_formula_unit": 0.0, "formation_energy_with_spin_orbit_eV_per_atom": -0.249, "band_gap_with_spin_orbit_eV": 0.0, "states_at_fermi_level_with_spin_orbit_per_eV_per_atom": 0.49, "dimensions_of_bonding": 3, "is_polar": false, "nearest_neighbours_Å": {"Fe–Ir": 2.64, "Fe–Pt": 2.64}, "neighbours": {"Fe": "4 Pt at 2.64 Å, 4 Ir at 2.64 Å and 4 Fe at 2.79 Å [cuboctahedron]", "Ir": "8 Fe at 2.64 Å, 2 Pt at 2.79 Å and 2 Ir at 2.79 Å [cuboctahedron]", "Pt": "8 Fe at 2.64 Å, 2 Ir at 2.79 Å and 2 Pt at 2.79 Å [cuboctahedron]"}, "lowest_mixture_of_other_formulas": [{"formula": "FeIr", "space_group": "Pm-3m", "share_of_atoms": 0.5, "formation_energy_eV_per_atom": -0.2, "structure_is_by_analogy": true}, {"formula": "FePt", "space_group": "P4/mmm", "share_of_atoms": 0.5, "formation_energy_eV_per_atom": -0.341, "structure_is_from": "the Materials Project"}], "energy_above_that_mixture_meV_per_atom": 13}, "run_times": {"relaxation_and_ground_state": ["The learned potential PET-OMat, first guess at the structure, which DFT may not use (4 atoms): 11 s on 4 vCPUs (AMD EPYC).", "r²SCAN single point, 13 runs: from 7 s (4 atoms, 150 k-points, spin-polarised) to 46 s (8 atoms, 384 k-points, spin-polarised, light settings) on 4 vCPUs (Intel Xeon), summing to 5.7 min.", "r²SCAN single point, 3 runs (spin-polarised): from 15 s to 18 s (both of those: 8 atoms, 810 k-points) on 16 vCPUs (Intel Xeon), summing to 51 s.", "r²SCAN relaxation, 5 runs (spin-polarised): from 10 s (8 atoms, 392 k-points, 5 steps) to 30 s (4 atoms, 3,744 k-points, 6 steps) on 16 vCPUs (Intel Xeon), summing to 1.7 min.", "r²SCAN single point with band energies (8 atoms, 810 k-points, bands at 332 k-points, spin-polarised): 16 s on 16 vCPUs (AMD EPYC).", "r²SCAN single point with density of states (8 atoms, 216 k-points, 1,728-point k-mesh for the density of states, spin-polarised): 8 s on 16 vCPUs (AMD EPYC).", "r²SCAN+SOC single point with density of states (8 atoms, 216 k-points, 1,728-point k-mesh for the density of states): 22 s on 16 vCPUs (AMD EPYC).", "Together these used 77 vCPU-minutes."]}}